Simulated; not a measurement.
{"formula": "WMoFeB2", "space_group": "Imm2", "property": "altermagnetism and spin splitting", "method": {"name": "r²SCAN", "program": "dft", "known_error": "Its classing of a given order agreed with a second analysis for all 137 antiferromagnets in our tests, so it is as sure as the calculated order and structure."}, "notes": ["The values leave out spin–orbit coupling.", "The remaining notes are on the crystal's structure and ground state.", "r²SCAN puts the magnetic metals Cr, Fe and Co too low in energy beside many of their compounds, so one that has been made can seem unstable, most of all where that element is among its competing phases.", "r²SCAN can give a metal moments that are too large, or that the real one lacks, and can choose the wrong order."], "caution": "The crystal's structure or ground state is in some doubt; see the notes after the results.", "structure": {"cell": {"a": 3.12, "b": 4.643, "c": 7.141}, "sites": [["W", "2a", 0, 0, 0], ["Mo", "2a", 0, 0, 0.4066], ["Fe", "2b", 0, 0.5, 0.204], ["B", "4d", 0, 0.3035, 0.7036]], "relaxed_in": "r²SCAN", "starting_structure": "a calculated one from the Open Quantum Materials Database"}, "values": {"is_altermagnet": false, "largest_spin_moment_within_a_sphere_μB": 1.72}, "ground_state": {"method": "r²SCAN", "program": "dft", "energy_above_hull_meV_per_atom": 26, "magnetic_order": "antiferromagnetic"}, "notes_on_the_results": {"notes": ["In the calculated order, spins are parallel out to 3.12 Å, and opposed in half of the Fe–Fe pairs at 4.54 Å and in all at 4.64 Å. The real crystal's pattern can be another.", "It isn't an altermagnet, since a translation takes one spin's atoms to the other's, which makes the two spins' bands the same at every k-point. None of the orders that were searched is one.", "The remaining notes are on the crystal's structure and ground state.", "In its magnetic order, a distortion strains the crystal by up to 0.3% and shifts atoms by up to 0.01 Å, which is averaged out in the structure that is given."]}}